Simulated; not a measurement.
{"formula": "La3Ni", "space_group": "Pnma", "property": "relaxed structure and ground state", "method": {"name": "B3LYP", "program": "dft", "in_general": "The crystal is relaxed with density functional theory in a plane-wave PAW code, using B3LYP, a hybrid functional that was fitted to molecules, with a fifth of exact exchange, with spin. DFT starts from a learned potential's guess (PET-MAD or PET-OMat) where that lies near the starting structure, and from the starting structure too where the guess goes far. A few collinear magnetic orders are tried wherever a moment survives, and the relaxation keeps the starting symmetry unless such an order lowers it. All this is at 0 K, for perfectly ordered crystals, without zero-point energy, spin–orbit coupling, a Hubbard U or long-range dispersion forces. Here r²SCAN relaxes each crystal first and searches its magnetic orders. B3LYP then relaxes it again on a coarser k-mesh, and its energy is corrected to the usual mesh by the change that r²SCAN shows between the two. In HSE06, where we tested it, that leaves an error of about 2 meV per atom in an insulator, and up to 20 in a metal. Where both functionals give a crystal no moments and a gap of over 0.15 eV, and r²SCAN shows that the coarser mesh displaces its structure, that is corrected in the same way.", "caveats": ["Elemental Ni's magnetic order and energy are in doubt, since its d orbitals have several states. In our tests in HSE06, a ferromagnet of lower symmetry lay 0.05 eV per atom below the cubic one that was compared."]}, "notes": ["Elemental Ni's magnetic order and energy are in doubt, since its d orbitals have several states. In our tests in HSE06, a ferromagnet of lower symmetry lay 0.05 eV per atom below the cubic one that was compared."], "structure": {"cell": {"a": 7.258, "b": 10.479, "c": 6.85}, "sites": [["La", "4c", 0.0401, 0.25, 0.1482], ["La", "8d", 0.1701, 0.0715, 0.676], ["Ni", "4c", 0.3808, 0.25, 0.9303]], "relaxed_in": "B3LYP", "starting_structure": "a calculated one from the Materials Project", "before_relaxation": {"space_group": "Pnma", "cell": {"a": 7.111, "b": 10.253, "c": 6.682}, "sites": [["La", "4c", 0.0423, 0.25, 0.1447], ["La", "8d", 0.1628, 0.0697, 0.6754], ["Ni", "4c", 0.3789, 0.25, 0.9331]]}}, "values": {"volume_Å3_per_atom": 32.56, "density_g_per_cm3": 6.06, "formation_energy_eV_per_atom": -0.271, "band_gap_eV": 0.0, "magnetic_order": "none"}, "notes_on_the_results": {"notes": ["Relaxed La₃Ni: space group Pnma, 16 atoms in the primitive cell, 32.56 Å³ per atom, 6.06 g/cm³", "Neighbours: La1 has 2 Ni at 2.89 and 3.11 Å (143° apart) and 10 La at 3.85 to 3.98 Å. La2 has 2 Ni at 2.90 and 2.98 Å (96° apart) and 10 La at 3.74 to 3.98 Å [1 more Ni at 3.78 Å]. Ni has 6 La at 2.89 to 3.11 Å [trigonal prism].", "Formation energy: −0.271 eV per atom, from double hcp La (space group P6_3/mmc) and ferromagnetic fcc Ni (space group Fm-3m).", "Magnetism: no moments. r²SCAN gives moments, which didn't survive in B3LYP. Weak ones can be lost as a run starts, so that isn't certain.", "r²SCAN had relaxed the crystal to 30.50 Å³ per atom.", "Band gap (B3LYP): none, as the valence and conduction bands overlap, by at least 0.54 eV."]}, "run_times": {"this_calculation": ["r²SCAN single point, 10 runs (16 atoms): from 12 s (24 k-points) to 9.4 min (72 k-points, spin-polarised, light settings) on 4 vCPUs, summing to 23 min.", "r²SCAN single point, 6 runs (16 atoms): from 26 s (72 k-points, spin-polarised, light settings) to 76 s (200 k-points, spin-polarised) on 16 vCPUs (AMD EPYC), summing to 5.1 min.", "r²SCAN relaxation, 2 runs (16 atoms, 90 k-points): 36 s (6 steps) and 3.4 min (spin-polarised, 12 steps) on 16 vCPUs (AMD EPYC).", "B3LYP single point, 3 runs (16 atoms, 24 k-points): from 7.4 min to 22 min (spin-polarised) on 16 vCPUs (AMD EPYC), summing to 40 min.", "B3LYP single point (16 atoms, 32 k-points): 5.8 min on 32 vCPUs (AMD EPYC).", "B3LYP relaxation (16 atoms, 24 k-points, 8 steps): 23 min on 16 vCPUs (AMD EPYC).", "r²SCAN single point with band energies (16 atoms, 90 k-points, bands at 114 k-points): 47 s on 16 vCPUs (AMD EPYC).", "Together these used 24 vCPU-hours."]}}